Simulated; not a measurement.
{"formula": "Nb2AlC", "space_group": "P6_3/mmc", "property": "relaxed structure and ground state", "method": {"name": "revPBE", "program": "dft", "in_general": "The crystal is relaxed with density functional theory in a plane-wave PAW code, using revPBE, a GGA functional, with spin. DFT starts from a learned potential's guess (PET-MAD or PET-OMat) where that lies near the starting structure, and from the starting structure too where the guess goes far. A few collinear magnetic orders are tried wherever a moment survives, and the relaxation keeps the starting symmetry unless such an order lowers it. All this is at 0 K, for perfectly ordered crystals, without zero-point energy, spin–orbit coupling, a Hubbard U or long-range dispersion forces."}, "structure": {"cell": {"a": 3.13, "c": 13.998}, "sites": [["Nb", "4f", "1/3", "2/3", 0.5886], ["Al", "2c", "1/3", "2/3", 0.25], ["C", "2a", 0, 0, 0]], "relaxed_in": "revPBE", "starting_structure": "a calculated one from the Materials Project", "before_relaxation": {"space_group": "P6_3/mmc", "cell": {"a": 3.123, "c": 13.938}, "sites": [["Nb", "4f", "1/3", "2/3", 0.5897], ["Al", "2c", "1/3", "2/3", 0.25], ["C", "2a", 0, 0, 0]]}}, "values": {"volume_Å3_per_atom": 14.84, "density_g_per_cm3": 6.29, "formation_energy_eV_per_atom": -0.53, "band_gap_eV": 0.0, "magnetic_order": "none"}, "notes_on_the_results": {"notes": ["Relaxed Nb₂AlC: space group P6_3/mmc, 8 atoms in the primitive cell, 14.84 Å³ per atom, 6.29 g/cm³", "Neighbours: Nb has 3 C at 2.19 Å, 3 Al at 2.89 Å and 9 Nb (3 at 3.07 and 6 at 3.13 Å). Al has 6 Nb at 2.89 Å and 6 Al at 3.13 Å [anticuboctahedron]. C has 6 Nb at 2.19 Å [CNb₆ octahedron].", "Formation energy: −0.530 eV per atom, from bcc Nb (space group Im-3m), fcc Al (space group Fm-3m) and graphite (space group P6_3/mmc).", "Magnetism: no moments. No lower state came from starting with parallel spins.", "Band gap (revPBE): none, so it is a metal. The density of states at the Fermi level, averaged over about 0.1 eV, is 0.44 per eV per atom."]}, "run_times": {"this_calculation": ["revPBE single point, 5 runs (8 atoms): from 6 s (363 k-points, light settings) to 23 s (1,024 k-points) on 4 vCPUs (Intel Xeon), summing to 53 s.", "revPBE relaxation, 2 runs (8 atoms): 16 s (1,024 k-points, 4 steps) and 26 s (432 k-points, 6 steps) on 4 vCPUs (Intel Xeon).", "revPBE single point with band energies (8 atoms, 507 k-points, bands at 164 k-points): 27 s on 4 vCPUs (Intel Xeon).", "Together these used 8.1 vCPU-minutes."]}}